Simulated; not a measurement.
{"formula": "CaMg5Ga2", "space_group": "Immm", "property": "Bader charges", "method": {"name": "r²SCAN, with Bader's analysis of the density", "program": "our DFT code", "known_error": "In our tests on over 100 crystals, our DFT code's and VASP's mean charges of an element differed by 0.01 e in the median, and by about 0.3 e at most, in perchlorates, where our DFT code's match a calculation with all the electrons."}, "notes": ["A Bader charge is not an oxidation state: in a salt it's usually smaller, and in an alloy it also counts how the atoms share the space.", "Our own script averages the atoms' charges, and gives any maximum of the density on a bond between two like atoms of a non-metal or metalloid to those atoms.", "Electrons between the atoms, as in an electride, count as an atom's unless the density has a maximum there."], "structure": {"cell": {"a": 4.372, "b": 8.253, "c": 10.214}, "sites": [["Ca", "2a", 0, 0, 0], ["Mg", "2d", 0.5, 0, 0.5], ["Mg", "8l", 0, 0.1816, 0.3405], ["Ga", "4j", 0.5, 0, 0.2309]], "relaxed_in": "r²SCAN", "starting_structure": "a calculated one from the Alexandria database"}, "values": {"mean_charges_e": {"Ca": 1.39, "Mg": 1.12, "Ga": -3.5}, "mean_basin_volumes_Å3": {"Ca": 17.0, "Mg": 12.1, "Ga": 53.5}}, "ground_state": {"method": "r²SCAN", "program": "our DFT code", "energy_above_hull_meV_per_atom": 13, "magnetic_order": "none"}, "run_times": {"this_property": ["Our DFT code, r²SCAN single point with Bader charges (8 atoms, 540 k-points): 27 s on 4 vCPUs (AMD EPYC)."]}}